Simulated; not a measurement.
{"formula": "Cs6MoP4", "space_group": "P6_3mc", "property": "band gap", "method": {"name": "HSE06, without phonons or spin–orbit coupling, but for the values that name the coupling", "program": "dft", "known_error": "In our tests on 150 semiconductors to which it gave 1 to 4 eV, HSE06 missed the measured gap by 0.3 eV on average, and was up to about 1 eV too narrow in ionic ones."}, "notes": ["HSE06's band edges were sought on its k-mesh, at points where the ground state's bands lie at or near their edges, and where its own levels pointed to a narrower gap. So a place that symmetry doesn't fix is usually taken from those bands, and is only rough.", "Coordinates of k are in the reciprocal axes of the conventional cell."], "values": {"band_gap_eV": 1.01, "gap_type": "indirect", "valence_top_at": "Γ", "conduction_bottom_at": "K", "least_direct_gap_eV": 1.2, "least_direct_gap_at": "near k = (0.33, 0, 0)", "band_gap_with_spin_orbit_eV": 1.01}, "structure": {"cell": {"a": 10.652, "c": 8.662}, "sites": [["Cs", "6c", 0.1455, 0.8545, 0], ["Cs", "6c", 0.4626, 0.5374, 0.3096], ["Mo", "2b", "1/3", "2/3", 0.7095], ["P", "2b", "1/3", "2/3", 0.9752], ["P", "6c", 0.214, 0.786, 0.6258]], "relaxed_in": "r²SCAN+rVV10", "starting_structure": "a calculated one from the Alexandria database"}, "ground_state": {"method": "r²SCAN+rVV10", "program": "dft", "energy_above_hull_meV_per_atom": 0, "band_gap_eV": 0.55, "magnetic_order": "none"}, "notes_on_the_results": {"notes": ["Spin–orbit coupling doesn't change the gap in r²SCAN on this structure, and so is taken not to change HSE06's."]}, "run_times": {"this_property": ["HSE06 single point with band energies (22 atoms, 3×3×3 k-mesh, bands at 5 k-points): 33 s on 32 vCPUs (AMD EPYC).", "r²SCAN single point, 2 runs (22 atoms): 30 s (3×3×3 k-mesh) and 93 s (80 k-points) on 4 vCPUs (Intel Xeon).", "r²SCAN single point with band energies, 2 runs (22 atoms, 36 k-points): 19 s (bands at 44 k-points) and 36 s (bands at 26 k-points) on 16 vCPUs.", "r²SCAN+SOC single point with band energies (22 atoms, 36 k-points, with a search for the band edges over many further k-points): 1.8 min on 16 vCPUs (Intel Xeon).", "Together these used 69 vCPU-minutes.", "Of these, the runs added for a study of the band edges with spin–orbit coupling (methods run: r²SCAN, r²SCAN+SOC) used 51 vCPU-minutes.", "A calculation may also rest on runs that weren't added for it."]}}